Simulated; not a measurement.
{"formula": "Ti2FePtSb2", "space_group": "I-42d", "property": "elastic stiffness", "method": {"name": "r²SCAN, from the stresses under strains of about 1% with the atoms relaxed, at 0 K", "program": "dft", "known_error": "In our tests of r²SCAN on semiconductors and insulators without moments, the bulk modulus was typically 6% from the measured one (167 crystals), and the shear modulus 4%, mostly too high (57)."}, "notes": ["The constants are the independent ones, in Voigt's notation, with x along a and y in the plane of a and b.", "The first three moduli are a polycrystal's, as Hill's means of Reuss's and Voigt's bounds, and they give the sound speeds and the Debye temperature. The hydrostatic bulk modulus is a single crystal's, in the limit of zero pressure. The minimum conductivity is Cahill's estimate of what vibrations alone would carry in the same solid fully disordered, at high temperature, and isn't the crystal's.", "An elastically stable crystal can still have unstable vibrations.", "The values leave out spin–orbit coupling."], "caution": "The crystal's structure or ground state is in some doubt; see the notes after the results.", "values": {"bulk_modulus_GPa": 154, "shear_modulus_GPa": 68.5, "young_modulus_GPa": 179, "poisson_ratio": 0.31, "elastically_stable": true, "elastic_constants_GPa": {"C11": 249, "C12": 113, "C13": 104, "C33": 250, "C44": 70.0, "C66": 61.2}, "density_g_per_cm3": 8.93, "hydrostatic_bulk_modulus_GPa": 154, "bulk_modulus_bounds_GPa": [154, 154], "shear_modulus_bounds_GPa": [68.3, 68.6], "universal_anisotropy_index": 0.02, "bulk_over_shear_modulus": 2.26, "young_moduli_along_x_y_z_GPa": [182, 182, 190], "linear_compressibilities_along_x_y_z_per_TPa": [2.13, 2.13, 2.22], "longitudinal_sound_speed_km_per_s": 5.25, "transverse_sound_speed_km_per_s": 2.77, "mean_sound_speed_km_per_s": 3.1, "debye_temperature_K": 350, "minimum_lattice_thermal_conductivity_W_per_m_K": 0.86}, "structure": {"cell": {"a": 6.056, "c": 11.966}, "sites": [["Ti", "8d", 0.2374, 0.25, 0.125], ["Fe", "4a", 0, 0, 0], ["Pt", "4b", 0, 0, 0.5], ["Sb", "8d", 0.769, 0.25, 0.125]], "relaxed_in": "r²SCAN", "starting_structure": "a calculated one from the Open Quantum Materials Database"}, "ground_state": {"method": "r²SCAN", "program": "dft", "energy_above_hull_meV_per_atom": 0, "magnetic_order": "none"}, "notes_on_the_results": {"notes": ["The remaining notes are on the crystal's structure and ground state.", "Without spin–orbit coupling, a narrow gap in r²SCAN of a compound of Sb, Te, Hg or Tl can be too wide as well as too narrow."]}, "run_times": {"this_property": ["r²SCAN relaxation in a fixed cell for the elastic constants, 4 runs (12 atoms, 5×5×5 k-mesh, 4 steps): 20 to 28 s each on 16 vCPUs (AMD EPYC), summing to 1.7 min.", "r²SCAN relaxation in a fixed cell for the elastic constants (12 atoms, 5×5×5 k-mesh, 3 steps): 41 s on 4 vCPUs (AMD EPYC).", "Together these used 29 vCPU-minutes."]}}